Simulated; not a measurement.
{"formula": "Ca5Ag2Al", "space_group": "I4/mcm", "property": "optical response and colour of a metal", "method": {"name": "r²SCAN", "program": "dft", "known_error": "In our tests on 21 metals, its reflectance near 633 nm missed the measured one by 4 percentage points in the median, but by 19 to 28 in copper, TiN and AuAl₂, and in an earlier test by 38 in VN."}, "notes": ["The spectrum is that of independent particles, without local fields or spin–orbit coupling. The free electrons' damping isn't calculated, but taken as 0.1 eV. The transitions between bands are smeared by 0.1 eV, and their lifetimes, which would smooth peaks and dips, are left out.", "A reflectance is a flat surface's at normal incidence, and the colour is that of its mirror reflection in daylight. They and ε are means over polarisations. The film is free-standing and has that mean ε, and the sunlight is AM1.5G. The sphere is far smaller than the wavelength, and a value for a range is a mean over photon energy.", "r²SCAN puts the filled d bands of Ag too high, so any transitions from them begin too low, in a true metal by some tenths of an eV.", "The lowest plasmon is taken as the first energy at which ε₁ rises through zero with an ε₂ under 2, or under 5 if that zero is sharp. The strongest peak of energy loss can lie far higher."], "structure": {"cell": {"a": 8.044, "c": 14.765}, "sites": [["Ca", "4c", 0, 0, 0], ["Ca", "16l", 0.1711, 0.6711, 0.1449], ["Ag", "8h", 0.3771, 0.8771, 0], ["Al", "4a", 0, 0, 0.25]], "relaxed_in": "r²SCAN", "starting_structure": "a calculated one from the Alexandria database"}, "values": {"unscreened_plasma_energy_of_free_electrons_eV": 2.62, "least_unscreened_plasma_energy_over_polarisations_eV": 2.55, "polarisation_of_plasmon_and_onset": "none, as they are those of the mean ε", "lowest_plasmon_eV": 4.08, "interband_onset_eV": null, "width_of_clear_window_above_plasmon_eV": 0.0, "reflectance_percent": {"450 nm": 69, "550 nm": 70, "633 nm": 71, "650 nm": 71}, "permittivity_at_633_nm": {"ε1": -11, "ε2": 9.3}, "interband_ε2": {"0.5 eV": 74, "0.75 eV": 49, "1 eV": 36, "1.25 eV": 27, "1.5 eV": 17, "2 eV": 8.8, "3 eV": 2.6, "5 eV": 3.7}, "plasmonic_quality_−ε1/ε2_at_633_nm": 1.2, "colour_CIELAB": {"L*": 87, "a*": -1, "b*": 1, "C*": 1}, "sunlight_absorbed_by_an_opaque_piece_percent": 29, "daylight_through_a_10_nm_film_percent": 44, "width_of_hyperbolic_range_eV": 0.0, "absorption_of_a_small_sphere_in_water_um2_per_um3": {"400 to 700 nm": 48, "700 to 1350 nm": 5.0}, "mean_interband_ε2_from_800_to_2500_nm": 38}, "ground_state": {"method": "r²SCAN", "program": "dft", "energy_above_hull_meV_per_atom": 0, "magnetic_order": "none"}, "notes_on_the_results": {"notes": ["The free electrons' plasma energy is 2.62 eV (2.6 across c and 2.7 along c). With the transitions between bands, the lowest plasmon lies at 4.08 eV, where the mean ε₁ rises through zero and ε₂, with the free electrons' part, is 2.0. By axis, the lowest plasmons are: 4.09 eV across c and none under 8 eV (a zero at 4.05 eV is too damped) along c.", "Up to 8 eV, the mean ε₂ of the transitions between bands has a local peak of 4.3 at 5.6 eV. It is already over 1 at 0.3 eV, the lowest energy that is looked at, so no onset is given. It is over 1 at the plasmon, so no clear window, in which it would stay under 1, opens there.", "At 633 nm, depending on the polarisation, it reflects 72% across c and 68% along c, a contrast of 4 points.", "Between 0.5 and 5 eV, a small sphere of it in water absorbs with its most prominent peak at 3.20 eV, where its cross-section for each volume is 141 μm² per μm³ and ε is −2.9 + 2.2i. The sphere's plasmon needs ε₁ near −3.5 and a small ε₂.", "From 5.50 eV to 5.59 eV, ε₁ is negative for one polarisation and positive for another. But to count as hyperbolic it has to be larger in size than ε₂ in both, and no such range is 0.05 eV wide. Within that stretch it comes nearest at 5.54 eV, where ε is 0.19 + 4.3i across c and −0.17 + 3.9i along c."]}, "run_times": {"this_property": ["r²SCAN single point with independent-particle optics (16 atoms, 147 k-points, 272 bands, k·p interpolation between the k-points): 3.6 min on 4 vCPUs (AMD EPYC)."]}}